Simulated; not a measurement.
{"formula": "ZnSbBO5", "space_group": "C2/c", "property": "refractive index and optical absorption", "method": {"name": "r²SCAN by independent particles, moved to HSE06's gap, without excitons, local fields, phonons or spin–orbit coupling", "program": "dft", "known_error": "In our tests on 54 crystals with direct gaps over 1.2 eV, it missed the refractive index measured below the gap by 3% on average, while Abbe numbers were about a quarter too high, and absorption near the edge was often only half the measured."}, "notes": ["If p, d or f levels of Sb form a band edge, spin–orbit coupling mixes them, which can brighten a weak or forbidden transition, though not one that parity forbids, and can shrink the spread between polarisations.", "The remaining notes are on the crystal's structure and ground state.", "The gap in r²SCAN is typically 20 to 30% too narrow, by our tests."], "values": {"refractive_index_at_long_wavelengths": 1.85, "electronic_permittivity": 3.42, "refractive_index_at_589_nm": 1.88, "refractive_index_at_589_nm_by_polarisation": {"at 14° from c": 1.84, "at 41° from a": 1.88, "along b": 1.9}, "birefringence_at_long_wavelengths": 0.061, "birefringence_at_589_nm": 0.063, "abbe_number": 50, "onset_of_direct_absorption_at_1_per_μm_eV": 5.33, "onset_above_band_gap_eV": 0.93, "onset_of_direct_absorption_at_10_per_μm_eV": 6.01, "direct_absorption_at_589_nm_per_μm": 0, "efficiency_of_an_ideal_solar_cell_0.5_μm_thick_by_direct_absorption_percent": 0.0}, "structure": {"cell": {"a": 6.552, "b": 7.883, "c": 7.088, "beta": 116.46}, "sites": [["Zn", "4e", 0, 0.3478, 0.25], ["Sb", "4a", 0, 0, 0], ["B", "4e", 0, 0.6785, 0.25], ["O", "4e", 0, 0.107, 0.25], ["O", "8f", 0.1009, 0.2198, 0.64], ["O", "8f", 0.172, 0.4455, 0.9002]], "relaxed_in": "r²SCAN", "starting_structure": "a calculated one from the Alexandria database"}, "ground_state": {"method": "r²SCAN", "program": "dft", "energy_above_hull_meV_per_atom": 87, "magnetic_order": "none"}, "notes_on_the_results": {"notes": ["Every transition is moved up by 1.17 eV, which makes the least direct gap 4.40 eV, as in HSE06. That is also its band gap.", "The transition across r²SCAN's least direct gap, at Γ, is forbidden or nearly so: its Kane energy 2|p|²/m is under 0.01 eV. The first transition at that point whose mean Kane energy is 1 eV or more lies 0.96 eV higher.", "Direct absorption that is under 1 per μm, but can still matter in a thick piece, begins at the least direct gap of 4.40 eV.", "Some polarisation reaches 1 per μm at 4.87 eV, and at 5.66 eV all of them do, a spread of 0.80 eV. The first polarisation lies at 47° from a and the last along b, 90° apart.", "Up to 11 eV, the mean ε₂, smoothed by 0.1 eV, has a peak of 2.4 at 8.5 eV.", "The onsets share the error of HSE06's gap. In our tests on crystals other than halides to which it gave 4 to 6 eV, HSE06 missed 14 measured band gaps by 0.4 eV on average, nearly always too narrow, and 28 edges of absorption by as much, either way."]}, "run_times": {"this_property": ["HSE06 single point with band energies (16 atoms, 45 k-points, bands at 4 k-points): 17 s on 16 vCPUs (Intel Xeon).", "r²SCAN single point with independent-particle optics (16 atoms, 120 k-points, 100 bands, k·p interpolation between the k-points): 89 s on 4 vCPUs (Intel Xeon).", "r²SCAN single point with independent-particle optics (16 atoms, 120 k-points, 1 k-point for the optics, 24 empty bands): 42 s on 4 vCPUs (Intel Xeon).", "Together these used 13 vCPU-minutes."]}}